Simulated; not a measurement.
{"formula": "MgRh2Al3", "space_group": "Cmcm", "property": "optical response and colour of a metal", "method": {"name": "r²SCAN", "program": "dft", "known_error": "In our tests on 21 metals, its reflectance near 633 nm missed the measured one by 4 percentage points in the median, but by 19 to 28 in copper, TiN and AuAl₂, and in an earlier test by 38 in VN."}, "notes": ["The spectrum is that of independent particles, without local fields or spin–orbit coupling. The free electrons' damping isn't calculated, but taken as 0.1 eV. The transitions between bands are smeared by 0.1 eV, and their lifetimes, which would smooth peaks and dips, are left out.", "A reflectance is a flat surface's at normal incidence, and the colour is that of its mirror reflection in daylight. They and ε are means over polarisations. The film is free-standing and has that mean ε, and the sunlight is AM1.5G. The sphere is far smaller than the wavelength, and a value for a range is a mean over photon energy. The dip is the lowest clear local minimum from 390 to 750 nm, and its place is only rough.", "The lowest plasmon is taken as the first energy at which ε₁ rises through zero with an ε₂ under 2, or under 5 if that zero is sharp. The strongest peak of energy loss can lie far higher. Over 8 eV ε₁ often grazes zero, so the plasmon can be many eV wide, and another zero could have counted. Its energy hasn't been tested against measurement."], "values": {"unscreened_plasma_energy_of_free_electrons_eV": 6.18, "least_unscreened_plasma_energy_over_polarisations_eV": 5.28, "polarisation_of_plasmon_and_onset": "along b", "lowest_plasmon_eV": 16.75, "interband_onset_eV": null, "reflectance_percent": {"450 nm": 29, "550 nm": 50, "633 nm": 55, "650 nm": 57}, "permittivity_at_633_nm": {"ε1": -4.5, "ε2": 6.5}, "dip_in_reflectance": {"wavelength_nm": 430, "reflectance_percent": 27}, "interband_ε2": {"0.5 eV": 26, "0.75 eV": 11, "1 eV": 6.8, "1.25 eV": 5.4, "1.5 eV": 5.8, "2 eV": 6.0, "3 eV": 4.6, "5 eV": 8.1}, "plasmonic_quality_−ε1/ε2_at_633_nm": 0.69, "colour_CIELAB": {"L*": 75, "a*": -2, "b*": 22, "C*": 22}, "sunlight_absorbed_by_an_opaque_piece_percent": 38, "daylight_through_a_10_nm_film_percent": 56, "width_of_hyperbolic_range_eV": 0.0, "absorption_of_a_small_sphere_in_water_um2_per_um3": {"400 to 700 nm": 32, "700 to 1350 nm": 8.7}, "mean_interband_ε2_from_800_to_2500_nm": 9.1}, "structure": {"cell": {"a": 8.856, "b": 8.367, "c": 5.625}, "sites": [["Mg", "4c", 0, 0.003, 0.25], ["Rh", "8e", 0.2659, 0, 0], ["Al", "4c", 0, 0.4992, 0.25], ["Al", "8g", 0.2484, 0.7503, 0.25]], "relaxed_in": "r²SCAN", "starting_structure": "a calculated one from the Alexandria database"}, "ground_state": {"method": "r²SCAN", "program": "dft", "energy_above_hull_meV_per_atom": 109, "magnetic_order": "none"}, "notes_on_the_results": {"notes": ["The free electrons' plasma energy is 6.18 eV (6.2 along a, 6.9 along b and 5.3 along c). The plasmon is given for light polarised along b, where the crystal conducts best. That polarisation's ε₁ first rises through zero at 3.02 eV, but with an ε₂ of 4.3 that is too damped to count as a plasmon. With such a loss a zero counts only if its width is under a fifth of its energy, and this one's width is 2.01 eV. The lowest zero that is sharp, or has little loss, is the plasmon at 16.75 eV.", "Up to 8 eV, the mean ε₂ of the transitions between bands has a local peak of 9.5 at 4.6 eV. For light polarised along b, the ε₂ of the transitions between bands is already over 1 at 0.3 eV, the lowest energy that is looked at, so no onset is given. A clear window, in which it stays under 1 just above the plasmon, is looked for only where the plasmon lies under 5 eV.", "At 633 nm, by axis, ε is −4.6 + 5.5i along a, −11 + 6.4i along b and 2.3 + 7.6i along c. Depending on the polarisation, it reflects 56% along a, 77% along b and 33% along c, a contrast of 44 points.", "Between 0.5 and 5 eV, a small sphere of it in water absorbs with its most prominent peak at 2.56 eV, where its cross-section for each volume is 49 μm² per μm³ and ε is −3.5 + 3.2i for the polarisation that absorbs most. The sphere's plasmon needs ε₁ near −3.5 and a small ε₂.", "From 1.49 eV to 3.02 eV, ε₁ is negative for one polarisation and positive for another, and that is the widest of several such stretches. But to count as hyperbolic it has to be larger in size than ε₂ in both, and no such range is 0.05 eV wide. Within that stretch it comes nearest at 2.66 eV, where ε is 0.18 + 5.1i along a, −2.3 + 3.3i along b and 3.3 + 4.6i along c."]}, "run_times": {"this_property": ["r²SCAN single point with independent-particle optics (12 atoms, 288 k-points, 144-point k-mesh for the optics, 136 bands, k·p interpolation between the k-points): 2.9 min on 4 vCPUs (Intel Xeon)."]}}